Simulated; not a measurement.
{"formula": "HfFe2", "space_group": "P6_3/mmc", "property": "relaxed structure and formation energy", "method": {"name": "r²SCAN", "program": "dft", "known_error": "On magnetic metals in our tests, it missed measured formation enthalpies by 0.08 eV per atom and volumes by 2% on average. Its competing phases and elements may have used any of our builds. Put on one zero, their energies agreed within 0.13 meV per atom in nine of ten, but about one magnetic run in fifty ended in another state."}, "notes": ["A learned potential took the relaxation's first steps, and DFT finished it. No distortion of lower symmetry was looked for, except any that an order of spins or orbitals brings, so the crystal may be unstable against one.", "The values with spin–orbit coupling rest on a further run, with no atom moved and the spins started along c. All the others leave it out.", "The hull is built from a list of measured and predicted phases of these elements, in the same method. Most of those were relaxed by a learned potential and then loosely by DFT, which in a few left the potential's cell as it was.", "In our tests the cohesive energies of 22 transition metals missed by 0.4 eV per atom on average, and a compound carries its elements' errors in proportion.", "The states at the Fermi level are averaged over about 0.1 eV.", "A label such as Hf1 counts that element's sites, in the structure's order.", "The relaxed crystal is itself among the listed phases, one from the Materials Project.", "r²SCAN puts the magnetic metals Cr, Fe and Co too low in energy beside many of their compounds, so one that has been made can seem unstable, most of all where that element is among its competing phases. In our tests, the formation energies of CoSb, Co₂P, Zr₂Co, HfCo₂, FeGe, FeSi and Cr₃Si lay about 0.1 to 0.2 eV per atom above measured ones, but those of Pt's alloys with Cr or Fe (CrPt₃, FePt, FePt₃ and Fe₃Pt) lay about as far below.", "r²SCAN can give a metal moments that are too large, or that the real one lacks, and can choose the wrong order."], "values": {"formation_energy_eV_per_atom": -0.248, "energy_above_hull_meV_per_atom": 8, "cohesive_energy_eV_per_atom": 5.48, "band_gap_eV": 0.0, "states_at_fermi_level_per_eV_per_atom": 0.52, "unenhanced_sommerfeld_coefficient_mJ_per_K2_per_mol_of_atoms": 1.21, "density_g_per_cm3": 11.06, "volume_Å3_per_atom": 14.52, "magnetic_order": "ferrimagnetic", "kind_of_order_is_decided_in_this_method": true, "net_moment_μB_per_formula_unit": 3.7, "formation_energy_with_spin_orbit_eV_per_atom": -0.252, "band_gap_with_spin_orbit_eV": 0.0, "states_at_fermi_level_with_spin_orbit_per_eV_per_atom": 0.52, "dimensions_of_bonding": 3, "is_polar": false, "nearest_neighbours_Å": {"Fe–Fe": 2.48, "Hf–Fe": 2.91}, "neighbours": {"Hf1": "12 Fe (3 at 2.91 and 9 at 2.92 Å) and 4 Hf (3 at 3.04 and 1 at 3.06 Å)", "Hf2": "12 Fe (3 at 2.91 and 9 at 2.92 Å) and 4 Hf (3 at 3.04 and 1 at 3.05 Å)", "Fe1": "6 Fe (3 at 2.48 and 3 at 2.50 Å) and 6 Hf at 2.92 Å [icosahedron]", "Fe2": "6 Fe (2 at 2.48 and 4 at 2.49 Å) and 6 Hf (2 at 2.91 and 4 at 2.92 Å) [icosahedron]", "Fe3": "6 Fe (2 at 2.48 and 4 at 2.50 Å) and 6 Hf (2 at 2.91 and 4 at 2.92 Å) [icosahedron]"}, "lowest_mixture_of_other_formulas": [{"formula": "HfFe3", "space_group": "P6_3/mmc", "share_of_atoms": 0.667, "formation_energy_eV_per_atom": -0.153, "structure_is_from": "Alexandria"}, {"formula": "HfFe", "space_group": "Pm-3m", "share_of_atoms": 0.333, "formation_energy_eV_per_atom": -0.13, "structure_is_by_analogy": true}], "energy_above_that_mixture_meV_per_atom": -102}, "measured": ["Measured on HfFe2 (MgCu2 type, Fd-3m): saturation moment per atom 0.973 μB.", "Measured on HfFe2 (Fd-3m): saturation moment per atom 1.12 μB (4.2 K, saturation magnetization)."], "structure": {"cell": {"a": 4.978, "c": 16.24}, "sites": [["Hf", "4e", 0, 0, 0.0941], ["Hf", "4f", "1/3", "2/3", 0.1561], ["Fe", "4f", "1/3", "2/3", 0.6243], ["Fe", "6g", 0.5, 0, 0], ["Fe", "6h", 0.8342, 0.6684, 0.25]], "relaxed_in": "r²SCAN", "before_relaxation": {"source": "a calculated one from the Materials Project", "space_group": "P6_3/mmc", "cell": {"a": 4.968, "c": 16.223}, "sites": [["Hf", "4e", 0, 0, 0.0941], ["Hf", "4f", "1/3", "2/3", 0.1561], ["Fe", "4f", "1/3", "2/3", 0.6244], ["Fe", "6g", 0.5, 0, 0], ["Fe", "6h", 0.8344, 0.6688, 0.25]]}}, "notes_on_the_results": {"notes": ["The formation energy is relative to hcp Hf and ferromagnetic bcc Fe.", "The crystal lies 8 meV per atom above another structure of this formula, one from the Materials Project in space group Fd-3m. That structure has a formation energy of −0.256 eV per atom and 14.5 Å³ per atom, and is listed with 6 atoms in its primitive cell. On its own mesh of k-points, that structure's gap is zero in r²SCAN. The Materials Project or the COD lists a sample in that space group."]}, "run_times": {"relaxation_and_ground_state": ["The learned potential PET-OMat, first guess at the structure, which DFT may not use (24 atoms): 7 s on 4 vCPUs (Intel Xeon).", "r²SCAN single point (24 atoms, 50 k-points, spin-polarised): 83 s on 4 vCPUs (Intel Xeon).", "r²SCAN single point, 2 runs (24 atoms, 192 k-points, spin-polarised, light settings): 27 s to 5.1 min each on 16 vCPUs (AMD EPYC).", "r²SCAN relaxation, 4 runs (24 atoms, 192 k-points, spin-polarised): from 57 s (5 steps) to 76 s (6 steps) on 16 vCPUs (AMD EPYC), summing to 4.3 min.", "r²SCAN single point (24 atoms, 192 k-points, light settings): 23 s on 4 vCPUs (Intel Xeon).", "r²SCAN single point, 12 runs (spin-polarised): from 19 s (24 atoms, 192 k-points, light settings) to 3.1 min (48 atoms, 96 k-points, light settings) on 16 vCPUs, summing to 12 min.", "r²SCAN single point with band energies (24 atoms, 300 k-points, bands at 78 k-points, spin-polarised): 68 s on 16 vCPUs (AMD EPYC).", "r²SCAN single point with density of states (24 atoms, 72 k-points, 576-point k-mesh for the density of states, spin-polarised): 35 s on 16 vCPUs (AMD EPYC).", "r²SCAN+SOC single point with density of states (24 atoms, 72 k-points, 576-point k-mesh for the density of states): 2.2 min on 16 vCPUs (AMD EPYC).", "Together these used 7.0 vCPU-hours."]}}